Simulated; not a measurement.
{"formula": "IrPd7Pt4", "space_group": "P-3m1", "property": "plasma frequency and Fermi velocity", "method": {"name": "r²SCAN", "program": "The DFT code and BoltzTraP2 26.3.1", "known_error": "In our tests on 28 metals, its plasma frequencies missed the measured ones by 13% in the median and were mostly too high, most of all in the magnets Fe and FeSn, at 1.7 and 2.6 times the measured."}, "notes": ["BoltzTraP2 interpolated the bands from 6389 irreducible k-points. The sums over the Fermi surface are at 300 K, without spin–orbit coupling. The plasma frequency is Drude's, unscreened. All electrons are taken to have one mean free path λ, which isn't calculated. Correlations that make electrons heavier are left out.", "These are the figures of the magnetic order that is given, and can change much with that order."], "caution": "The crystal's structure or ground state is in some doubt; see the notes after the results.", "values": {"plasma_frequency_eV": 6.01, "rms_fermi_velocity_1e5_m_per_s": 3.69, "resistivity_times_mean_free_path_1e-16_ohm_m2": 6.09, "lowest_plasma_frequency_eV": 4.21, "highest_plasma_frequency_eV": 6.73, "resistivity_times_mean_free_path_along_best_axis_1e-16_ohm_m2": 4.92, "resistivity_times_mean_free_path_along_worst_axis_1e-16_ohm_m2": 11.6, "spin_polarisation_of_current_percent": -4}, "structure": {"cell": {"a": 2.757, "c": 27.252}, "sites": [["Ir", "1a", 0, 0, 0], ["Pd", "1b", 0, 0, 0.5], ["Pd", "2c", 0, 0, 0.249], ["Pd", "2d", "1/3", "2/3", 0.0804], ["Pd", "2d", "1/3", "2/3", 0.3319], ["Pt", "2d", "1/3", "2/3", 0.5839], ["Pt", "2d", "1/3", "2/3", 0.8355]], "relaxed_in": "r²SCAN", "starting_structure": "a calculated one from the Alexandria database"}, "ground_state": {"method": "r²SCAN", "program": "dft", "energy_above_hull_meV_per_atom": 24, "magnetic_order": "ferromagnetic", "kind_of_order_is_decided_in_this_method": false}, "notes_on_the_results": {"notes": ["The plasma frequency is 6.73 eV in the ab plane and 4.21 along c, with a root mean square of 6.01.", "The resistivity times λ is 4.92 × 10⁻¹⁶ Ω m² in the ab plane and 11.6 along c, with a harmonic mean of 6.09.", "The mean plasma frequency is 4.17 eV for the majority spin and 4.32 eV for the minority spin, which add in squares. In these sums the two spins have 0.55 and 0.97 states per eV and atom, with root-mean-square velocities of 4.26 and 3.32 × 10⁵ m/s. With one relaxation time, the current's spin polarisation is 4%, in favour of the minority spin.", "The remaining notes are on the crystal's structure and ground state.", "The magnetic order is undecided, since the lowest states are too close to rank with confidence. DFT often gives a metal weak moments that the real one lacks, so this one's may not be real.", "Spin–orbit coupling takes the ground state's largest spin moment from 0.37 to 0.20 μB."]}, "run_times": {"this_property": ["r²SCAN single point with band energies, 48 runs (12 atoms, 648 k-points, spin-polarised): from 28 s (bands at 122 k-points) to 1.7 min (bands at 291 k-points) on 16 vCPUs, summing to 36 min.", "BoltzTraP2, band interpolation and Boltzmann transport, 5 runs (12 atoms): from 14 s (59 bands, 61 irreducible k-points) to 85 s (61 bands, 2,459 irreducible k-points) on 4 vCPUs (AMD EPYC), summing to 3.5 min.", "BoltzTraP2, band interpolation and Boltzmann transport (12 atoms, 61 bands, 6,389 irreducible k-points): 3.9 min on 32 vCPUs (AMD EPYC).", "Together these used 12 vCPU-hours."]}}